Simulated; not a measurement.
{"formula": "NH4CH2NS2", "space_group": "Cc", "property": "band gap", "method": {"name": "HSE06, without phonons or spin–orbit coupling, but for the values that name the coupling", "program": "dft", "known_error": ""}, "notes": ["HSE06's band edges were sought on its k-mesh, at points where the ground state's bands lie at or near their edges, and where its own levels pointed to a narrower gap. So a place that symmetry doesn't fix is usually taken from those bands, and is only rough.", "Coordinates of k are in the reciprocal axes of the conventional cell."], "values": {"band_gap_eV": 3.73, "gap_type": "indirect", "valence_top_at": "zone-boundary point k = (0.5, 0.5, −0.5)", "conduction_bottom_at": "zone-boundary point k = (1, 0, 0)", "least_direct_gap_eV": 3.91, "least_direct_gap_at": "near k = (0.67, 0, −0.67)", "band_gap_with_spin_orbit_eV": 3.73}, "structure": {"cell": {"a": 14.846, "b": 9.287, "c": 9.267, "beta": 130.15}, "sites": [["C", "4a", 0, 0.1968, 0], ["C", "4a", 0.085, 0.2559, 0.5474], ["H", "4a", 0.0195, 0.0547, 0.4414], ["H", "4a", 0.0766, 0.1746, 0.2774], ["H", "4a", 0.1713, 0.1577, 0.227], ["H", "4a", 0.1966, 0.4925, 0.0414], ["H", "4a", 0.1976, 0.4264, 0.8738], ["H", "4a", 0.2846, 0.0939, 0.951], ["H", "4a", 0.2933, 0.4444, 0.5151], ["H", "4a", 0.2908, -0.0123, 0.6211], ["H", "4a", 0.3127, 0.3912, 0.1056], ["H", "4a", 0.3792, 0.0405, 0.5791], ["H", "4a", 0.402, 0.1224, 0.1793], ["H", "4a", 0.4133, 0.3105, 0.8588], ["N", "4a", -0.0006, 0.1592, 0.4414], ["N", "4a", 0.0892, 0.1721, 0.1824], ["N", "4a", 0.2504, 0.4655, 0.0103], ["N", "4a", 0.339, 0.0474, 0.0837], ["S", "4a", 0.0263, 0.1884, 0.8455], ["S", "4a", 0.0496, 0.4323, 0.5385], ["S", "4a", 0.2283, 0.196, 0.6839], ["S", "4a", 0.3633, 0.27, 0.4301]], "relaxed_in": "r²SCAN+rVV10", "starting_structure": "a calculated one from the Materials Project"}, "ground_state": {"method": "r²SCAN+rVV10", "program": "dft", "energy_above_hull_meV_per_atom": 35, "band_gap_eV": 2.9, "magnetic_order": "none"}, "notes_on_the_results": {"notes": ["Spin–orbit coupling doesn't change the gap in r²SCAN on this structure, and so is taken not to change HSE06's.", "The remaining notes are on the crystal's structure and ground state.", "Another structure of this formula, one from the Materials Project in space group Pca2_1, lies 8 meV per atom below the crystal."]}, "run_times": {"this_property": ["HSE06 single point with band energies (44 atoms, 3×3×3 k-mesh, bands at 6 k-points): 87 s on 16 vCPUs (Intel Xeon).", "r²SCAN single point, 2 runs (44 atoms): 6 s (24 k-points) and 17 s (96 k-points) on 16 vCPUs (Intel Xeon).", "r²SCAN single point with band energies, 3 runs (44 atoms, 24 k-points): from 13 s (bands at 15 k-points) to 31 s (bands at 73 k-points) on 16 vCPUs (Intel Xeon), summing to 71 s.", "r²SCAN+SOC single point with band energies (44 atoms, 24 k-points, with a search for the band edges over many further k-points): 1.7 min on 16 vCPUs (Intel Xeon).", "Together these used 76 vCPU-minutes.", "Of these, the runs added for a study of the band edges with spin–orbit coupling (methods run: r²SCAN, r²SCAN+SOC) used 53 vCPU-minutes.", "A calculation may also rest on runs that weren't added for it."]}}